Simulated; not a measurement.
{"series": "The ions of CoF₂₋ₙ(iPr-amd)ₙ, in the gas", "what_changes": "the number of F ligands that iPr-amd replaces, n", "about": "These values are gathered from the members' own records, and the series may have further members that aren't given here. A pair of members is compared in the methods that have both. The methods disagree on it if two put it in opposite orders, each by more than any stated margin, and it's otherwise too close to tell if one is within that margin. Signs are counted likewise. A percentage is null where the mean size is within the margin. Agreement between methods doesn't show that they're right.", "quantities": [{"quantity": "the vertical ionisation energy, in eV", "methods_and_checks": ["Single points in PySCF, in a triple-zeta basis with diffuse functions (quadruple zeta for CCSD(T)), on ωB97X-D3(BJ) structures, with a shared spin–orbit shift and, unless the value is vertical, zero-point energy. A member may never have been made. The check that follows covers only the members that are marked as within it. On 24 measured vertical ionisation energies of transition metals' compounds (d⁰ and d¹⁰ halides and oxides, metallocenes and two carbonyls), ωB97M-V is off by a mean of 0.22 eV (2.3%), which passes the limit of 5% that was set beforehand, as do its trends."], "members": [{"member": "CoF2", "ωB97M-V": 11.48, "PBE0-D3(BJ)": 11.25, "r²SCAN-D4": 10.7, "B2GP-PLYP-D3(BJ)": 11.58, "CCSD(T)": 11.43}, {"member": "CoF(iPr-amd)", "note": "The lowest state of CoF(iPr-amd)⁺ at the neutral's structure differs from the neutral's by more than one electron's orbital, so a spectrum's first strong band may be another's.", "ωB97M-V": 7.75, "PBE0-D3(BJ)": 7.57, "r²SCAN-D4": 7.41, "B2GP-PLYP-D3(BJ)": 7.81}, {"member": "Co(iPr-amd)2", "note": "The lowest state of Co(iPr-amd)2⁺ at the neutral's structure differs from the neutral's by more than one electron's orbital, so a spectrum's first strong band may be another's.", "ωB97M-V": 6.86, "PBE0-D3(BJ)": 6.43, "r²SCAN-D4": 6.08, "B2GP-PLYP-D3(BJ)": 6.95}], "agreement": {"margin": 0.05, "all methods": {"on_each_member's_sign": {"agree": 3, "disagree": 0}, "on_each_pair's_order": {"agree": 3, "disagree": 0}}, "PBE0-D3(BJ) against ωB97M-V": {"on_each_member's_sign": {"agree": 3, "disagree": 0}, "on_each_pair's_order": {"agree": 3, "disagree": 0}, "mean_difference": -0.28, "mean_absolute_difference_as_percent_of_the_mean_size": 3.2, "mean_absolute_difference_in_changes_between_members_as_percent_of_their_mean_size": 5.4}, "r²SCAN-D4 against ωB97M-V": {"on_each_member's_sign": {"agree": 3, "disagree": 0}, "on_each_pair's_order": {"agree": 3, "disagree": 0}, "mean_difference": -0.633, "mean_absolute_difference_as_percent_of_the_mean_size": 7.3, "mean_absolute_difference_in_changes_between_members_as_percent_of_their_mean_size": 9.5}, "B2GP-PLYP-D3(BJ) against ωB97M-V": {"on_each_member's_sign": {"agree": 3, "disagree": 0}, "on_each_pair's_order": {"agree": 3, "disagree": 0}, "mean_difference": 0.0833, "mean_absolute_difference_as_percent_of_the_mean_size": 1.0, "mean_absolute_difference_in_changes_between_members_as_percent_of_their_mean_size": 0.9}}}, {"quantity": "the adiabatic ionisation energy, in eV", "methods_and_checks": ["Single points in PySCF, in a triple-zeta basis with diffuse functions (quadruple zeta for CCSD(T)), on ωB97X-D3(BJ) structures, with a shared spin–orbit shift and, unless the value is vertical, zero-point energy. A member may never have been made. Each ion has the lowest form that any start reached. Other isomers weren't searched for, and may lie lower. The check that follows covers only the members that are marked as within it. On 23 measured adiabatic ionisation energies of transition metals' compounds (small oxides, carbonyls, Cp compounds and three monofluorides), ωB97M-V is off by a mean of 0.22 eV (2.9%), which passes the limit of 5% that was set beforehand, as do its trends."], "members": [{"member": "CoF2", "ωB97M-V": 11.25, "PBE0-D3(BJ)": 11.02, "r²SCAN-D4": 10.52, "B2GP-PLYP-D3(BJ)": 11.34, "CCSD(T)": 11.16}, {"member": "CoF(iPr-amd)", "note": "The triplet of CoF(iPr-amd)⁺ lies too close to its quintet to be sure of its spin.", "ωB97M-V": 7.62, "PBE0-D3(BJ)": 7.42, "r²SCAN-D4": 7.33, "B2GP-PLYP-D3(BJ)": 7.66}, {"member": "Co(iPr-amd)2", "ωB97M-V": 6.62, "PBE0-D3(BJ)": 6.39, "r²SCAN-D4": 5.9, "B2GP-PLYP-D3(BJ)": 6.5}], "agreement": {"margin": 0.05, "all methods": {"on_each_member's_sign": {"agree": 3, "disagree": 0}, "on_each_pair's_order": {"agree": 3, "disagree": 0}}, "PBE0-D3(BJ) against ωB97M-V": {"on_each_member's_sign": {"agree": 3, "disagree": 0}, "on_each_pair's_order": {"agree": 3, "disagree": 0}, "mean_difference": -0.22, "mean_absolute_difference_as_percent_of_the_mean_size": 2.6, "mean_absolute_difference_in_changes_between_members_as_percent_of_their_mean_size": 0.6}, "r²SCAN-D4 against ωB97M-V": {"on_each_member's_sign": {"agree": 3, "disagree": 0}, "on_each_pair's_order": {"agree": 3, "disagree": 0}, "mean_difference": -0.58, "mean_absolute_difference_as_percent_of_the_mean_size": 6.8, "mean_absolute_difference_in_changes_between_members_as_percent_of_their_mean_size": 9.5}, "B2GP-PLYP-D3(BJ) against ωB97M-V": {"on_each_member's_sign": {"agree": 3, "disagree": 0}, "on_each_pair's_order": {"agree": 3, "disagree": 0}, "mean_difference": 0.00333, "mean_absolute_difference_as_percent_of_the_mean_size": 1.0, "mean_absolute_difference_in_changes_between_members_as_percent_of_their_mean_size": 4.5}}}, {"quantity": "the adiabatic electron affinity, in eV", "methods_and_checks": ["Single points in PySCF, in a triple-zeta basis with diffuse functions (quadruple zeta for CCSD(T)), on ωB97X-D3(BJ) structures, with a shared spin–orbit shift and, unless the value is vertical, zero-point energy. A member may never have been made. Each ion has the lowest form that any start reached. Other isomers weren't searched for, and may lie lower. The check that follows covers only the members that are marked as within it. On 36 measured adiabatic electron affinities of transition metals' compounds (mostly oxides and carbonyls, with only two halides), ωB97M-V is off by a mean of 0.20 eV (9.8%), which passes the limit of 12% that was set beforehand, as do its trends."], "members": [{"member": "CoF2", "note": "In the reference determinant of CCSD(T), CoF2⁻ is a mixture of spins (⟨S²⟩ is 2.35, against 2.00 for a pure triplet), which makes CCSD(T) and B2GP-PLYP-D3(BJ) less sure.", "ωB97M-V": 1.95, "PBE0-D3(BJ)": 1.83, "r²SCAN-D4": 2.1, "B2GP-PLYP-D3(BJ)": 1.67, "CCSD(T)": 1.89}, {"member": "CoF(iPr-amd)", "note": "In the reference determinant of B2GP-PLYP-D3(BJ), CoF(iPr-amd)⁻ is a mixture of spins (⟨S²⟩ is 2.53, against 2.00 for a pure triplet), which makes B2GP-PLYP-D3(BJ) less sure.", "ωB97M-V": 0.74, "PBE0-D3(BJ)": 0.67, "r²SCAN-D4": 0.88, "B2GP-PLYP-D3(BJ)": 0.51}, {"member": "Co(iPr-amd)2", "note": "In ωB97M-V the anion lies above the neutral and a free electron, so it's at best metastable. The double hybrid lies 0.81 eV outside the other functionals' range for this value. Either side may be wrong, as where one determinant describes a species badly. In the reference determinant of B2GP-PLYP-D3(BJ), Co(iPr-amd)2⁻ is a mixture of spins (⟨S²⟩ is 3.00, against 2.00 for a pure triplet), which makes B2GP-PLYP-D3(BJ) less sure. Its own record has more doubts.", "ωB97M-V": -0.13, "PBE0-D3(BJ)": -0.21, "r²SCAN-D4": 0.08, "B2GP-PLYP-D3(BJ)": -1.03}], "agreement": {"margin": 0.05, "all methods": {"on_each_member's_sign": {"agree": 2, "disagree": 1}, "on_each_pair's_order": {"agree": 3, "disagree": 0}}, "PBE0-D3(BJ) against ωB97M-V": {"on_each_member's_sign": {"agree": 3, "disagree": 0}, "on_each_pair's_order": {"agree": 3, "disagree": 0}, "mean_difference": -0.09, "mean_absolute_difference_as_percent_of_the_mean_size": 9.6, "mean_absolute_difference_in_changes_between_members_as_percent_of_their_mean_size": 2.4}, "r²SCAN-D4 against ωB97M-V": {"on_each_member's_sign": {"agree": 2, "disagree": 1}, "on_each_pair's_order": {"agree": 3, "disagree": 0}, "mean_difference": 0.167, "mean_absolute_difference_as_percent_of_the_mean_size": 17.7, "mean_absolute_difference_in_changes_between_members_as_percent_of_their_mean_size": 3.4}, "B2GP-PLYP-D3(BJ) against ωB97M-V": {"on_each_member's_sign": {"agree": 3, "disagree": 0}, "on_each_pair's_order": {"agree": 3, "disagree": 0}, "mean_difference": -0.47, "mean_absolute_difference_as_percent_of_the_mean_size": 50.0, "mean_absolute_difference_in_changes_between_members_as_percent_of_their_mean_size": 32.2}}}, {"quantity": "the peak of the total cross section for ionisation by electrons, in Å²", "methods_and_checks": ["The binary-encounter-Bethe (BEB) model, on PySCF's Hartree–Fock orbitals with its threshold moved to DFT's ionisation energy, or on G₀W₀'s levels from ωB97X-D3(BJ). Both have core potentials beyond Ne. On 1 measured peak cross section of a transition metal's compound, BEB on Hartree–Fock's levels is off by 0.30 Å² (2.0%), but that is too few to judge."], "members": [{"member": "CoF2", "BEB on Hartree–Fock's levels": 4.99, "BEB on G₀W₀'s levels": 5.96}, {"member": "CoF(iPr-amd)", "BEB on Hartree–Fock's levels": 26.5, "BEB on G₀W₀'s levels": 30.4}, {"member": "Co(iPr-amd)2", "BEB on Hartree–Fock's levels": 51.0, "BEB on G₀W₀'s levels": 59.6}], "agreement": {"BEB on G₀W₀'s levels against BEB on Hartree–Fock's levels": {"on_each_member's_sign": {"agree": 3, "disagree": 0}, "on_each_pair's_order": {"agree": 3, "disagree": 0}, "mean_difference": 4.49, "mean_absolute_difference_as_percent_of_the_mean_size": 16.3, "mean_absolute_difference_in_changes_between_members_as_percent_of_their_mean_size": 16.6}}}, {"quantity": "the mean static electronic polarisability, in Å³", "methods_and_checks": ["ωB97M-V without its VV10 term, in PySCF, with all electrons in x2c-TZVPPall and diffuse functions. The polarisability is the electronic part alone, from the dipole in small static fields. The check that follows covers only the members that are marked as within it. On 16 measured polarisabilities (of hydrides, halides, three metallocenes and OsO4), ωB97M-V is off by a mean of 0.31 Å³ (3.6%), which passes the limit of 6% that was set beforehand, as do its trends."], "members": [{"member": "CoF2", "ωB97M-V": 3.31}, {"member": "CoF(iPr-amd)", "ωB97M-V": 20.9}, {"member": "Co(iPr-amd)2", "ωB97M-V": 38.3}]}]}